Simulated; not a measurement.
{"formula": "HoOF", "space_group": "R-3m", "property": "large polarons", "method": {"name": "r²SCAN, by Fröhlich's model and Feynman's solution of it, from the band masses, the Born charges and the vibrations at Γ", "program": "our DFT code", "known_error": "In our tests on six simple semiconductors and halides, the electrons' coupling lay within 20% of the value that follows from measurements in five (listed by Devreese, arXiv:cond-mat/0004497) and was half of it in CuCl (whose measured phonon we took from memory), and holes, edges of d or f bands and compounds of Pb, Bi or Po weren't tested; none of those tests used our PAW files with 4f in the core."}, "notes": ["With 4f held in the core, the band edges are those of the other electrons, and the real crystal may have a 4f level between them.", "Masses are in electron masses, at the polar phonons' energy from each band edge, and α is the Fröhlich coupling. The model leaves out short-range forces, which can trap a carrier whatever its α.", "Here k is in the reciprocal vectors of the cell that is given.", "The remaining notes are on the crystal's structure and ground state.", "Ho is calculated as trivalent, with its 4f electrons held in the core, so their moment and levels are left out. Its PAW file is pslibrary's, regenerated with an added f projector that was set by agreement with VASP.", "The gap in r²SCAN is usually too narrow, but the 4f levels that are left out, above all Pr's and Tb's, can really lie inside a wide gap, and make the real one narrower still."], "caution": "Some of these results are doubtful; see the notes after them.", "structure": {"cell": {"a": 3.765, "c": 18.729}, "sites": [["Ho", "6c", 0, 0, 0.2416], ["O", "6c", 0, 0, 0.1212], ["F", "6c", 0, 0, 0.3695]], "relaxed_in": "r²SCAN", "starting_structure": "a calculated one from the Materials Project"}, "values": {"electron_frohlich_coupling": 4.65, "electron_polaron_binding_meV": 307, "electron_polaron_mass_m_e": null, "hole_frohlich_coupling": 6.7, "hole_polaron_binding_meV": null, "hole_polaron_mass_m_e": null, "mean_longitudinal_polar_phonon_meV": 62}, "ground_state": {"method": "r²SCAN", "program": "our DFT code", "energy_above_hull_meV_per_atom": 0, "magnetic_order_without_4f_moments": "none"}, "notes_on_the_results": {"notes": ["ε∞ is 3.25 and ε₀ is 12.2, and 1/ε∞ − 1/ε₀, as a mean over directions, is 0.226. The longitudinal polar modes that screen most lie between 40 and 73 meV.", "Electrons, at a point near k = (0.34, 0.34, 0): the conductivity mass is 1.4, and α uses ⟨√m⟩² = 1.9. Summed over the polar modes, α is 4.65, and with a mean phonon of 62 meV the length √(ħ/2mω) is 5.8 Å. The polaron is bound by 307 meV, and its mass is 14. With the band's anisotropy, the coupling is taken to add to the polaron's mass as α = 6.57 would in a round band. By direction and band, the masses run from about 0.85 to 31 or more, so one mass stands for them only roughly. The polaron's mass counts as no value, since at so strong a coupling it rises steeply with any error in α, and the carrier may trap itself.", "Holes, at a point near k = (0.34, 0.32, 0.42): the conductivity mass is 2.7, and α uses ⟨√m⟩² = 3.8. Summed over the polar modes, α is 6.70, and with a mean phonon of 62 meV the length √(ħ/2mω) is 4.0 Å. The polaron is bound by 473 meV, and its mass is 190. With the band's anisotropy, the coupling is taken to add to the polaron's mass as α = 9.18 would in a round band. By direction and band, the masses run from about 1.8 to 65 or more, so one mass stands for them only roughly. The polaron's binding and mass count as no value, since so strongly coupled a carrier may well trap itself and hop, which a large polaron's model doesn't describe.", "The remaining notes are on the crystal's structure and ground state.", "Only estimates put some other structures of this formula higher, so one may still be lower. They rest on stored DFT results in VASP's r²SCAN, shifted by a fit to the scale of our DFT code's r²SCAN. Only the shift depends on structures that a learned potential relaxed."]}, "run_times": {"this_property": ["Our DFT code, r²SCAN DFPT Γ-point phonons, permittivity and Born charges with their ground state (6 atoms, 108 k-points): 51 s on 4 vCPUs (AMD EPYC).", "Our DFT code, r²SCAN single point with band energies, 4 runs (6 atoms, 108 k-points): from 4 s (bands at 1 k-point) to 12 s (bands at 393 k-points) on 4 vCPUs, summing to 29 s.", "Together these used 5.3 vCPU-minutes."]}}